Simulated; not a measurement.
{"property": "core-level binding energies and their shifts (XPS)", "surface": "bare Ge(100), with buckled dimers (p(2×2))", "species": "GaMe3 (trimethylgallium), after a reaction on the surface. It is split into C2H6Ga (bonded to the surface's Ge) and CH3 (bonded to the surface's Ge). Within the adsorbate 1 Ga–C bond opened.", "structure_from": "r²SCAN+rVV10 in our DFT code relaxed it, after a search with a learned potential. That search was for the whole adsorbate and met this product on the way, so other products may lie lower, and the barrier to it wasn't calculated. In that functional it lies at -2.12 eV from the clean slab and the free adsorbate.", "series": ["Core levels of the products of the adsorption of compounds of Ga on bare Ge(100), with buckled dimers (p(2×2)), changing the ligands", "Core levels of the products of the adsorption of the compounds MMe3 on bare Ge(100), with buckled dimers (p(2×2)), changing the central atom M", "Core levels of the products of the adsorption of GaMe3 on the bare (100) faces of group IV, changing the crystal", "Core levels of the products of the adsorption of GaMe3 on Ge(100), changing how the surface is ended"], "slab": "The slab was cut from the bulk crystal, with 7 atomic layers and an H-capped back. The lowest 2 layers and their H are held. Here its cell has 56 Ge, 25 H, Ga and 3 C in all, on 1.28 nm², which makes 0.78 of the added species per nm². The p(2×2) buckling stands in for the real face's closely related c(4×2).", "definition": "A binding energy is the energy that takes one electron out of that atom's core shell, with the other electrons relaxed and the nuclei held, as in the main line of an X-ray photoelectron spectrum (XPS). It counts from the clean face's vacuum level, with the substrate's own lines held where they are on the clean face, as spectra are aligned in practice. A measured spectrum counts from the sample's Fermi level, and so lies several eV lower, so it's the distances between the lines here, the substrate's included, that compare with one. A shift is this line less the other, so that a positive one is a higher binding energy. Its initial-state part is the change in the depth of the shell's Kohn–Sham level without a hole, and its final-state part is the rest, which is negative where the hole is better screened. Satellites, multiplets and vibrations are left out.", "method": "Plane-wave PAW DFT in VASP 6.6.1, in r²SCAN, HSE06 and PBEsol, all on that one structure, with a cutoff of 450 eV, real-space projectors, Gaussian smearing of 0.05 eV, a shifted 2×2 mesh, and the Coulomb kernel cut off across the vacuum. The PAW files are Ge_d, H, Ga_d and C. Each energy is the difference of two self-consistent total energies, with and without the hole (ΔSCF). The hole is spherical and has no spin, and the rest of the core is frozen. The runs have no spin. The electron leaves the slab. Our own classical correction turns the thin slab, with a hole in every cell, into a thick solid with one hole. It treats the hole as a charge in a layered dielectric (after Komsa and Pasquarello, Phys. Rev. Lett. 110, 095505, 2013), whose permittivity is the slab's own answer to a field in r²SCAN. With a hole the bands' fillings are held, with few or no empty bands, so VASP's warnings of too few bands and of their order are expected. The energy is minimised until a step gains under 3 meV, or for at most 16 steps (twice, if those still gain over 30), in PBEsol from the ground state's orbitals, and then in each other functional from the last one's. That aims at the state which grows out of the ground state, though where the hole pulls an empty level down, electrons can drift into it. Ge's 3d shell is in the valence, so a hole in its 3p shell stands in for one in 3d. HSE06 took one point of that mesh, plus r²SCAN's change from there to the whole mesh. Charges are Bader's, from critic2, and count the hole's own. They're only a rough guide to a shift, since a hole makes its atom's basin swell, and the border between two atoms of one element moves easily. So a species' gain of Bader electrons overstates what the hole draws from the slab, most of all where its atom is bonded to the surface. A bond here is a distance within about 0.4 Å of the sum of two covalent radii.", "scale": "The calculation gives only differences, so each functional is made to match one measured line of each element, which no shift depends on: Ga 2p3/2 at 1116.4 eV from the Fermi level in gallium (as given by the X-Ray Data Booklet), with HSE06 made to match r²SCAN on GaMe3 gas instead; C 1s at 290.84 eV in CH4 gas (as given by Wang and Chong, 2025); Ge 3d5/2 at 36.85 eV in GeH4 gas (our estimate from the unresolved doublet's 36.9 eV in Perry and Jolly, 1973, on a later calibration). ", "known_errors": "Our lab check was on bare and ended faces of Si, Ge, diamond and SiC, small organic molecules on Si and Ge, and bare III–V faces. r²SCAN missed 31 measured shifts between two lines of one element in one sample by 0.12 eV on average, or 25% of their mean size (HSE06 by 0.12 eV and PBEsol by 0.14 eV), and by 0.6 at most, and had the right sign in 24 of the 25 of 0.2 eV or more. It missed 6 distances between lines of unlike elements by 0.17 eV on average, or 0.06% (HSE06 by 0.16 eV and PBEsol by 0.24 eV), and by 0.3 at most. In a change of those from one species or surface to another it missed by 0.23 eV, or 25% of the changes' mean size. That met our own marks. It had no case like this one, with such a species on this sort of substrate, so these values' errors may be larger. The scale of Ga is set in a metallic crystal, and carries over to other materials less well. On such scales r²SCAN's binding energies of gases were off from measurements by -0.1 to +0.1 eV for Sn, -1.2 to -0.3 eV for Ti, -1.1 to -0.3 eV for Cr, +0.3 to +0.4 eV for Fe and +0.2 to +0.9 eV for Co (at most 0.3%), and no other element was tested. A distance between such a line and another element's has that error too, and shifts between like compounds should be surer. On the molecules by which we chose the PAW files, r²SCAN's shifts differed on average from those of all-electron PySCF, whose whole core relaxes, by 0.04 eV for Ga (2%; 4 molecules; 0.29 eV in the final-state part alone), 0.05 eV for C (1%; 10 molecules; 0.03 eV in the final-state part alone) and 0.04 eV for Ge (1%; 5 molecules; 0.10 eV in the final-state part alone). In tests on a few insulators and semiconductors, a line moved by 0.03 eV on average and 0.16 at most with the holes twice as far apart, at the same coverage (21 holes, in PBEsol); by 0.03 eV on average and 0.10 at most with a thicker slab (9 holes, in PBEsol); by 0.01 eV on average and 0.08 at most with a finer k-mesh (15 holes, in PBEsol); by 0.03 eV on average and 0.13 at most with a cutoff of 600 eV and exact projectors (9 holes, in r²SCAN). No shift of a surface species from a free molecule was checked against measurements, and such a one also has the error of the face's vacuum level. The lines are for this coverage, and include the field of the species in the other cells. In three PBEsol tests outside metals, a quarter of the coverage moved a line by 0.14 to 0.37 eV, or 14 to 27% of the species' change to the vacuum level. A line also depends on its structure: bonds 0.02 Å shorter moved one molecule's Hf 4f by 0.22 eV.", "substrate": {"about": "Its own lines are of a hole on one atom near the clean slab's middle, which is only 4 Å under its outermost atoms, moved by their initial-state shifts to the mean of that element's atoms there.", "binding_energy_eV": {"Ge 3d5/2": {"r²SCAN": 33.8, "HSE06": 33.82, "PBEsol": 33.82}}, "standard_deviation_of_those_atoms'_levels_in_r²SCAN_eV": {"Ge": 0.07}, "electronic_permittivity_in_the_slab's_middle_in_r²SCAN": 16.4, "change_of_the_vacuum_level_from_the_clean_face's_in_r²SCAN_eV": -0.43}, "lines": [{"line": "Ga 2p3/2", "atom": "Ga1", "which_is": "Ga in C2H6Ga, bonded to 2 C, and to Ge of the surface", "atoms_like_it_with_itself": 1, "bond_lengths_ang": {"C": [1.96, 1.96], "surface Ge": [2.41]}, "height_over_the_clean_face's_outermost_heavy_atom_ang": 1.4, "binding_energy_eV": {"r²SCAN": 1121.8, "HSE06": 1121.8, "PBEsol": 1121.61}, "shifts": [{"from": "free GaMe3's Ga bonded to 3 C", "eV": {"r²SCAN": -1.36, "HSE06": -1.36, "PBEsol": -1.46}, "initial-state_part_in_r²SCAN_eV": 1.15, "final-state_part_in_r²SCAN_eV": -2.51}], "in_r²SCAN": {"bader_charge_without_and_with_the_hole_e": [0.98, 0.99], "species'_gain_of_bader_electrons_with_the_hole": 0.66, "correction_for_the_hole's_images_already_included_eV": 2.44}}, {"line": "C 1s", "atom": "C2", "which_is": "C in CH3, bonded to 3 H, and to Ge of the surface", "atoms_like_it_with_itself": 1, "bond_lengths_ang": {"H": [1.09, 1.09, 1.09], "surface Ge": [1.97]}, "height_over_the_clean_face's_outermost_heavy_atom_ang": 1.4, "binding_energy_eV": {"r²SCAN": 288.58, "HSE06": 288.57, "PBEsol": 288.6}, "shifts": [{"from": "free GaMe3's C bonded to 3 H and Ga", "eV": {"r²SCAN": -0.99, "HSE06": -1.03, "PBEsol": -1.08}, "initial-state_part_in_r²SCAN_eV": 1.08, "final-state_part_in_r²SCAN_eV": -2.07}], "in_r²SCAN": {"bader_charge_without_and_with_the_hole_e": [-0.36, -1.23], "species'_gain_of_bader_electrons_with_the_hole": 0.41, "correction_for_the_hole's_images_already_included_eV": 2.5}}, {"line": "C 1s", "atom": "C3", "which_is": "C in C2H6Ga, bonded to 3 H and Ga", "atoms_like_it_with_itself": 2, "bond_lengths_ang": {"H": [1.09, 1.09, 1.09], "Ga": [1.96]}, "height_over_the_clean_face's_outermost_heavy_atom_ang": 2.5, "binding_energy_eV": {"r²SCAN": 288.66, "HSE06": 288.66, "PBEsol": 288.67}, "shifts": [{"from": "free GaMe3's C bonded to 3 H and Ga", "eV": {"r²SCAN": -0.92, "HSE06": -0.94, "PBEsol": -1.0}, "initial-state_part_in_r²SCAN_eV": 0.88, "final-state_part_in_r²SCAN_eV": -1.8}], "in_r²SCAN": {"bader_charge_without_and_with_the_hole_e": [-0.46, -1.23], "species'_gain_of_bader_electrons_with_the_hole": 0.35, "range_of_the_like_atoms'_initial-state_shifts_from_this_one_eV": [0.0, 0.05], "correction_for_the_hole's_images_already_included_eV": 2.76}}, {"line": "Ge 3d5/2", "atom": "Ge4", "which_is": "surface Ge bonded to 3 Ge, and to Ga of the species", "atoms_like_it_with_itself": 1, "bond_lengths_ang": {"Ge": [2.46, 2.51, 2.51], "species Ga": [2.41]}, "height_over_the_clean_face's_outermost_heavy_atom_ang": -0.3, "binding_energy_eV": {"r²SCAN": 33.66, "HSE06": 33.71, "PBEsol": 33.7}, "shifts": [{"from": "the substrate's own line", "eV": {"r²SCAN": -0.14, "HSE06": -0.11, "PBEsol": -0.12}, "initial-state_part_in_r²SCAN_eV": -0.19, "final-state_part_in_r²SCAN_eV": 0.05}], "in_r²SCAN": {"bader_charge_without_and_with_the_hole_e": [-0.14, -0.45], "correction_for_the_hole's_images_already_included_eV": 2.27}}, {"line": "Ge 3d5/2", "atom": "Ge5", "which_is": "surface Ge bonded to 3 Ge, and to C of the species", "atoms_like_it_with_itself": 1, "bond_lengths_ang": {"Ge": [2.46, 2.46, 2.51], "species C": [1.97]}, "height_over_the_clean_face's_outermost_heavy_atom_ang": -0.4, "binding_energy_eV": {"r²SCAN": 33.76, "HSE06": 33.8, "PBEsol": 33.78}, "shifts": [{"from": "the substrate's own line", "eV": {"r²SCAN": -0.04, "HSE06": -0.02, "PBEsol": -0.04}, "initial-state_part_in_r²SCAN_eV": -0.19, "final-state_part_in_r²SCAN_eV": 0.15}], "in_r²SCAN": {"bader_charge_without_and_with_the_hole_e": [0.4, 0.07], "correction_for_the_hole's_images_already_included_eV": 2.24}}], "agreement_of_the_functionals": {"shifts_whose_sign_they_agree_on": 4, "shifts_whose_sign_they_disagree_on": 0, "other_shifts_within_0.1_eV_of_zero_in_one_or_more": 1, "their_mean_span": "0.06 eV, or 9% of the shifts' mean size"}, "clean_face's_top_atoms'_binding_energies_in_r²SCAN_eV": ["Ge bonded to 3 Ge, 0.0 Å deep: 33.29", "Ge bonded to 4 Ge, 1.6 Å deep: 33.65", "Ge bonded to 3 Ge, 0.8 Å deep: 33.86"], "structure": {"about": "In Å, with z along the outward normal. The atoms with lines are numbered, and the rest of the species and the slab's nearest atoms follow.", "cell_ang": [[11.313, 0.0, 0.0], [0.0, 11.313, 0.0], [0.0, 0.0, 24.0]], "atoms": ["Ga1 0.00 0.00 0.00", "C2 2.59 -3.84 0.00", "C3 1.54 0.48 1.11", "Ge4 0.31 -1.63 -1.75", "Ge5 2.12 -3.37 -1.85", "H 3.37 -4.61 -0.01", "H 1.72 -4.23 0.53", "H 2.97 -2.96 0.53", "H 1.35 0.16 2.13", "H 1.68 1.57 1.13", "H 2.47 0.02 0.77", "C -1.72 0.93 0.15", "H -2.45 0.54 -0.56", "H -2.11 0.83 1.16", "H -1.57 2.00 -0.04", "Ge -1.58 -2.47 -3.10", "Ge 1.02 -5.22 -3.05", "Ge 3.97 -2.29 -3.04", "Ge 1.18 0.27 -3.12", "Ge 7.54 2.51 -2.25", "Ge 9.67 3.39 -3.06", "Ge 6.66 0.37 -3.05", "Ge 3.31 1.11 -2.26", "Ge 4.97 -0.60 -1.45", "Ge 10.66 5.06 -1.46"]}, "run_times": ["the ground state of a slab in VASP, in PBEsol and then r²SCAN, with its answer to a field (85 atoms): 1,527 s on 16 vCPUs (Intel Xeon).", "the ground state of a slab in VASP, in PBEsol and then r²SCAN and then HSE06 (85 atoms): 2,203 s on 16 vCPUs (AMD EPYC).", "a core hole of a slab in VASP, in PBEsol and then r²SCAN, 5 runs (85 atoms): 476 to 791 s each on 16 vCPUs (AMD EPYC, Intel Xeon).", "a core hole of a slab in VASP, in PBEsol and then r²SCAN and then HSE06, 5 runs (85 atoms): 1,002 to 3,792 s each on 16 vCPUs (AMD EPYC, Intel Xeon)."]}